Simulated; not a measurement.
{"material": "amorphous Sn₆₁Al₂₃Ge₁₆ oxide", "family": "amorphous oxide semiconductors", "design": {"base": "Sn", "second": "Ge", "second_percent": 16, "third": "Al", "third_percent": 23, "fourth": null, "fourth_percent": 0}, "nominal_atomic_percent": {"Al": 7.97, "Ge": 5.55, "O": 65.34, "Sn": 21.14}, "method": "One cell of this glass, which learned potentials quenched from the melt and DFT then relaxed. One cell's values scatter about the glass's. Springs kept the hot anions from pairing. So fast a quench leaves more disorder than a real glass has, and the composition may really crystallise or unmix. VASP then calculated the cells in r²SCAN+rVV10 at one k-point, without spin. A cell counts as relaxed if no force is over 0.15 eV/Å. A learned potential proposes how the ions follow a strain or a field, and directions in which it slides are pinned. That can leave one cell's modulus a fifth too high. The moduli are Voigt's averages, an upper bound. Neighbours are counted within 1.32 times the cation's usual distance to its three nearest anions, and their means are over the cations. The mean bond length averages each kind of bond's median. The formation energy is from the elements' crystals and molecules, whose runs had their own cutoff and k-meshes, with no correction. The electrons' responses are plain r²SCAN's. The spectrum is of independent electrons on a finer mesh, with the empty bands raised by HSE06's shift. Tauc's line is fitted where α is 30,000 to 200,000 per cm, and no gap is given where it ends well below the cells' lowest transitions. The index is at 633 nm, from ε∞ in a finite field, with that spectrum's dispersion.", "check_against_measurements": {"summary": "Against measurements on dense films and bulk glasses of oxides and oxynitrides, this method's mean error, and its root-mean-square error in a change, were: density 1% low and 5% (45 cases); Young's modulus 18% low and 21% (29 cases); index 1% high and 3% (34 cases); dielectric constant κ 3% low and 37% (76 cases); Tauc gap 13% low and 23% (31 cases, and 1 with no value). Over amorphous materials of all sorts, they were 1% high and 2% for 50 bond lengths, and 1% high and 13% for 53 coordination numbers. No formation energy or thermal conductivity was compared.", "properties": {"density": {"bar": "met", "least_change_taken_as_resolved": "12%"}, "Young's modulus": {"bar": "missed, with an error in a change of 21% (23% among films), against a bar of 11% and 64% for predicting no change", "least_change_taken_as_resolved": "26%"}, "refractive index": {"bar": "missed, with an error in a change of 4.1% among films, against a bar of 3.5% and 19% for predicting no change", "least_change_taken_as_resolved": "7%"}, "dielectric constant κ": {"bar": "missed, with an error in a change of 37% (45% among films), against a bar of 15% and 90% for predicting no change", "least_change_taken_as_resolved": "57%"}, "mean bond length": {"bar": "missed, with an error in a change of 2.7% among films, against a bar of 2% and 22% for predicting no change", "least_change_taken_as_resolved": "4%"}, "mean coordination number": {"bar": "missed, with an error in a change of 13% (15% among films), against a bar of 10% and 69% for predicting no change", "least_change_taken_as_resolved": "17%"}}}, "atoms_in_the_cell": {"Al": 8, "Ge": 5, "O": 64, "Sn": 21}, "density_g_per_cm3": 5.721, "youngs_modulus_gpa": 117.569, "mean_coordination": 5.471, "mean_bond_length_angstrom": 1.986, "formation_energy_ev_per_atom": -2.016, "static_dielectric_constant": 13.908, "refractive_index": 1.968, "bulk_modulus_gpa": 109.198, "shear_modulus_gpa": 44.515, "electronic_dielectric_constant": 3.716, "hse06_gap_between_levels_at_gamma_ev": 2.569, "failures": [], "structure_from_the_learned_potential": {"cubic_cell_side_angstrom": 10.611, "positions_angstrom": {"Al": [[4.133, 5.613, 1.253], [6.869, 6.116, 8.039], [4.301, 9.934, 4.649], [0.296, 7.478, 0.111], [2.048, 2.519, 5.333], [5.167, 2.297, 4.044], [2.513, 6.433, 3.956], [2.771, 9.59, 9.557]], "Ge": [[8.642, 9.086, 3.045], [4.673, 0.525, 1.461], [8.205, 8.382, 0.024], [9.951, 7.564, 7.556], [7.608, 0.186, 8.527]], "O": [[6.371, 0.467, 1.185], [2.09, 4.04, 6.362], [1.184, 5.961, 9.9], [1.688, 8.587, 0.224], [0.703, 3.921, 1.286], [10.166, 6.473, 1.304], [7.045, 10.225, 6.928], [8.984, 4.345, 10.09], [5.825, 5.75, 1.678], [1.863, 2.911, 9.828], [4.199, 9.842, 2.874], [6.663, 3.233, 0.788], [7.038, 6.511, 4.796], [6.575, 4.622, 9.255], [4.223, 2.965, 8.113], [3.909, 6.833, 2.796], [9.328, 5.001, 4.706], [6.003, 4.001, 4.224], [9.339, 0.413, 8.297], [9.852, 7.784, 9.288], [1.941, 7.112, 5.56], [3.548, 5.903, 7.544], [8.197, 7.492, 7.241], [5.703, 7.469, 7.477], [1.086, 5.342, 3.847], [2.933, 9.476, 5.698], [9.022, 1.514, 0.123], [7.785, 2.593, 6.359], [7.679, 8.309, 1.767], [1.731, 1.414, 6.827], [3.348, 4.414, 2.207], [1.366, 0.168, 9.377], [0.135, 2.831, 5.434], [1.674, 2.582, 3.577], [9.076, 0.159, 2.578], [4.169, 1.8, 2.637], [1.81, 8.002, 3.184], [3.78, 9.918, 0.471], [1.101, 1.061, 1.583], [10.15, 3.016, 8.218], [3.792, 7.13, 0.382], [5.982, 4.89, 6.775], [3.808, 0.017, 8.541], [9.374, 0.64, 5.265], [5.319, 0.701, 5.047], [7.432, 9.452, 4.381], [7.437, 6.863, 10.01], [4.071, 4.784, 10.255], [9.8, 9.102, 0.615], [7.314, 9.556, 9.678], [9.862, 8.272, 3.946], [5.052, 8.374, 5.125], [6.911, 1.802, 3.561], [1.185, 0.148, 4.368], [9.368, 2.794, 2.762], [6.901, 1.815, 8.898], [2.865, 8.151, 8.472], [3.978, 1.876, 0.197], [3.851, 2.745, 5.202], [8.293, 5.052, 7.376], [3.951, 5.719, 4.943], [0.036, 8.91, 6.71], [8.156, 5.073, 2.397], [0.166, 6.035, 7.356]], "Sn": [[10.096, 4.943, 2.618], [7.451, 5.197, 0.601], [3.091, 8.511, 1.76], [6.877, 8.248, 5.959], [3.036, 6.33, 9.353], [10.555, 0.297, 0.129], [0.329, 4.124, 9.929], [0.988, 8.879, 4.917], [8.159, 3.37, 8.433], [2.417, 2.761, 1.696], [10.318, 1.439, 6.861], [10.586, 1.398, 3.477], [2.739, 1.617, 8.573], [5.252, 3.148, 9.877], [7.371, 0.792, 5.241], [4.119, 4.302, 6.464], [7.819, 1.779, 1.741], [0.423, 4.94, 5.754], [7.559, 4.5, 5.494], [5.537, 5.909, 3.666], [3.678, 7.764, 6.617]]}}, "structure_relaxed_by_dft": {"cubic_cell_side_angstrom": 10.594, "positions_angstrom": {"Al": [[4.137, 5.612, 1.265], [6.859, 6.118, 8.057], [4.268, 9.926, 4.659], [0.295, 7.488, 0.155], [2.034, 2.552, 5.314], [5.158, 2.306, 4.044], [2.51, 6.401, 3.933], [2.786, 9.581, 9.527]], "Ge": [[8.61, 9.05, 3.02], [4.67, 0.532, 1.453], [8.208, 8.343, 10.585], [9.918, 7.529, 7.58], [7.591, 0.19, 8.525]], "O": [[6.372, 0.463, 1.186], [2.102, 4.05, 6.368], [1.184, 5.987, 9.919], [1.689, 8.592, 0.225], [0.715, 3.908, 1.254], [10.133, 6.474, 1.332], [7.045, 10.209, 6.915], [8.973, 4.35, 10.083], [5.828, 5.75, 1.687], [1.88, 2.962, 9.707], [4.172, 9.842, 2.88], [6.635, 3.229, 0.792], [7.049, 6.526, 4.795], [6.552, 4.607, 9.239], [4.25, 2.95, 8.076], [3.917, 6.834, 2.801], [9.335, 5.054, 4.715], [5.991, 4.015, 4.228], [9.336, 0.408, 8.296], [9.794, 7.756, 9.323], [1.862, 7.02, 5.555], [3.54, 5.873, 7.555], [8.17, 7.476, 7.248], [5.68, 7.448, 7.474], [1.114, 5.282, 3.819], [2.895, 9.391, 5.68], [8.987, 1.533, 0.105], [7.797, 2.581, 6.346], [7.659, 8.255, 1.737], [1.729, 1.399, 6.768], [3.337, 4.424, 2.226], [1.38, 0.171, 9.324], [0.135, 2.878, 5.441], [1.668, 2.537, 3.565], [9.027, 0.155, 2.581], [4.176, 1.815, 2.631], [1.808, 7.965, 3.18], [3.792, 9.897, 0.46], [1.093, 1.061, 1.531], [10.123, 3.003, 8.218], [3.794, 7.13, 0.398], [5.99, 4.88, 6.765], [3.835, 0.019, 8.508], [9.376, 0.634, 5.248], [5.297, 0.708, 5.051], [7.418, 9.434, 4.371], [7.391, 6.832, 9.966], [4.073, 4.784, 10.253], [9.784, 9.117, 0.63], [7.291, 9.52, 9.651], [9.818, 8.224, 3.942], [5.047, 8.377, 5.127], [6.899, 1.821, 3.566], [1.184, 0.076, 4.29], [9.372, 2.78, 2.76], [6.865, 1.813, 8.874], [2.865, 8.138, 8.451], [3.945, 1.88, 0.199], [3.838, 2.766, 5.177], [8.288, 5.047, 7.383], [3.964, 5.77, 4.974], [0.022, 8.863, 6.714], [8.141, 5.029, 2.4], [0.158, 5.989, 7.432]], "Sn": [[10.083, 4.912, 2.619], [7.437, 5.185, 0.603], [3.089, 8.508, 1.763], [6.863, 8.251, 5.967], [3.035, 6.33, 9.355], [10.524, 0.315, 0.063], [0.337, 4.144, 9.882], [0.95, 8.823, 4.904], [8.138, 3.366, 8.434], [2.421, 2.758, 1.699], [10.291, 1.468, 6.838], [10.576, 1.349, 3.438], [2.748, 1.61, 8.506], [5.233, 3.138, 9.858], [7.367, 0.786, 5.223], [4.131, 4.294, 6.458], [7.808, 1.789, 1.744], [0.462, 4.996, 5.756], [7.575, 4.506, 5.496], [5.547, 5.922, 3.672], [3.669, 7.702, 6.595]]}}, "run_times": ["melt and quench on the learned potential PET-MAD-S 1.6 (with VASP's single points, to correct its pressure), 6 runs (98 to 101 atoms): 2,113 to 5,078 s each on 16 vCPUs (AMD EPYC, Intel Xeon).", "r²SCAN+rVV10 relaxation in VASP, 6 runs (98 to 101 atoms): 427 to 757 s each on 16 vCPUs (AMD EPYC, Intel Xeon).", "r²SCAN response to a field in VASP, 4 runs (98 to 101 atoms): 1,243 to 2,356 s each on 16 vCPUs (AMD EPYC).", "r²SCAN+rVV10 force constants in VASP, 4 runs (98 to 101 atoms): 852 to 1,578 s each on 16 vCPUs (AMD EPYC, Intel Xeon).", "r²SCAN+rVV10 elastic constants in VASP, 5 runs (98 to 101 atoms): 1,865 to 3,131 s each on 16 vCPUs (AMD EPYC, Intel Xeon).", "HSE06 levels in VASP, 4 runs (98 to 101 atoms): 223 to 267 s each on 16 vCPUs (AMD EPYC).", "r²SCAN optical spectrum in VASP, 4 runs (98 to 101 atoms): 931 to 2,336 s each on 16 vCPUs (AMD EPYC, Intel Xeon).", "r²SCAN+rVV10 elastic constants in VASP, with no result: 2,192 s on 16 vCPUs (AMD EPYC)."]}